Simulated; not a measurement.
{"formula": "Ti3TaN4", "space_group": "Pm-3m", "property": "lattice thermal conductivity", "of": {"temperature_K": 600}, "method": {"name": "the phonons' Boltzmann equation with three-phonon, four-phonon and isotope scattering but none by electrons, and wave-like tunnelling between branches, on forces from r²SCAN", "program": "The DFT code, phono3py 4.13 and FourPhonon 1.3, with our own scripts for the force constants", "known_error": "In our test on six metals, against the lattice's part in published calculations that have the electrons' scattering, three came within 15% and three were about 2 to 4 times too high, and four carbides and nitrides that we checked for their high values were 4 to 9 times too high."}, "notes": ["The conductivity is the ordered model's. Scattering by disorder is left out, so the disordered alloy's may be several times lower, above all where it mixes unlike masses.", "The conductivity is a mean over directions, for the perfect lattice as it is at 0 K, whether or not that survives to this temperature.", "The force constants were fitted to the forces in 62 randomly displaced supercells, without the long-range forces of Born charges, which need a gap.", "In r²SCAN the crystal has no gap, or one of under 0.1 eV. Heat that electrons carry, which is most of a good metal's, is left out, and so is their scattering of phonons. In our test, InAs, InSb and black phosphorus, whose calculated gaps are under 0.1 eV, came within 13% of their measured conductivities. Cu, TiC and θ-TaN came within 15% of the lattice's part in published calculations that have that scattering, but W was 4 times as high. Al was about 2 to 3.5 times as high as published even without it. TiN, HfN, TaC and NbC, which were checked for their high values, were 4 to 9 times as high as published lattice parts.", "The strongest bonds set the cubic forces' share, which says little of a loosely held atom.", "The carriers' medians are weighted by the heat that each mode carries, and that of the free path needn't be the product of the other two. These medians follow whichever modes still carry the heat, so more scattering can raise them.", "Branches are counted from the lowest at each wavevector.", "The phonons' mesh has 1,331 wavevectors, and a listed mode's share of the heat is that of all its equivalent wavevectors together. The modes nearest Γ also stand for the longer waves that the mesh misses, so their shares, and those of the lowest frequencies, depend on the mesh. The four-phonon rates are sampled at random, so the lifetime and share of a mode that is scattered mostly that way can be far off.", "Tunnelling between branches is in the conductivity, and is left out of the shares of the heat and of the medians. Tunnelling isn't calculated again for any figure in grains, with one isotope or without four-phonon scattering.", "The grains' walls are taken to scatter every phonon.", "The heat capacity and the diffusivity too are the vibrations' alone.", "The supercells' electrons are smeared by 0.2 eV, which weakens any anomaly that comes from the Fermi surface.", "Wavevectors q are in the reciprocal axes of the conventional cell.", "The values leave out spin–orbit coupling."], "caution": "Some of these results are doubtful; see the notes after them.", "values": {"conductivity_W_per_m_K": 11, "isotopically_pure_conductivity_W_per_m_K": 11, "conductivity_in_100_nm_grains_W_per_m_K": 6.9, "lattice_thermal_diffusivity_mm2_per_s": 2.8, "isochoric_heat_capacity_MJ_per_m3_K": 3.91, "heat_carriers": {"median_free_path_nm": 27, "median_speed_km_per_s": 3.8, "median_lifetime_ps": 8.2, "percent_of_heat_capacity_that_carries_half_the_heat": 0.78}, "frequency_below_which_heat_is_carried_cm-1": {"50%": 90, "90%": 234}, "percent_of_heat_by_frequency_cm-1": {"0 to 100": 54, "100 to 200": 22, "200 to 300": 16, "300 to 400": 0, "400 to 500": 0, "500 to 600": 5, "over 600": 3}, "percent_of_heat_by_branch": {"1": 32, "2": 18, "3": 10, "4": 4, "5": 6, "6": 7, "7 to 24": 23}, "modes_that_carry_the_most_heat": [{"branch": 1, "at": "q = (1/11, 0, 0)", "equivalent_wavevectors": 6, "frequency_cm-1": 31, "speed_km_per_s": 4.2, "lifetime_ps": 140, "percent_of_heat": 10.6}, {"branch": 2, "at": "q = (1/11, 0, 0)", "equivalent_wavevectors": 6, "frequency_cm-1": 31, "speed_km_per_s": 4.2, "lifetime_ps": 140, "percent_of_heat": 10.6}, {"branch": 1, "at": "q = (1/11, 1/11, 0)", "equivalent_wavevectors": 12, "frequency_cm-1": 43, "speed_km_per_s": 4.1, "lifetime_ps": 58, "percent_of_heat": 6.9}, {"branch": 1, "at": "q = (2/11, 1/11, 0)", "equivalent_wavevectors": 24, "frequency_cm-1": 66, "speed_km_per_s": 3.8, "lifetime_ps": 22, "percent_of_heat": 3.4}, {"branch": 3, "at": "q = (1/11, 1/11, 0)", "equivalent_wavevectors": 12, "frequency_cm-1": 78, "speed_km_per_s": 7.0, "lifetime_ps": 9.6, "percent_of_heat": 3.4}, {"branch": 3, "at": "q = (1/11, 1/11, 1/11)", "equivalent_wavevectors": 8, "frequency_cm-1": 91, "speed_km_per_s": 6.3, "lifetime_ps": 17, "percent_of_heat": 2.9}, {"branch": 3, "at": "q = (1/11, 0, 0)", "equivalent_wavevectors": 6, "frequency_cm-1": 61, "speed_km_per_s": 7.9, "lifetime_ps": 8.3, "percent_of_heat": 2.2}, {"branch": 1, "at": "q = (3/11, 1/11, 0)", "equivalent_wavevectors": 24, "frequency_cm-1": 89, "speed_km_per_s": 3.1, "lifetime_ps": 19, "percent_of_heat": 1.9}], "heat_capacity_weighted_anharmonic_linewidth_percent_of_frequency": 2.0, "cubic_forces_at_classical_thermal_displacements_percent_of_harmonic": 19, "four_phonon_percent_of_heat_carrying_phonons_scattering": 33, "tunnelling_percent_of_conductivity": 4}, "structure": {"cell": {"a": 4.28}, "sites": [["Ti", "3c", 0, 0.5, 0.5], ["Ta", "1a", 0, 0, 0], ["N", "1b", 0.5, 0.5, 0.5], ["N", "3d", 0.5, 0, 0]], "relaxed_in": "r²SCAN", "starting_structure": "an ordered model of a disordered alloy, made by putting other elements into a structure from the Materials Project or the Crystallography Open Database and relaxing it with the learned potential PET-OMat"}, "ground_state": {"method": "r²SCAN", "program": "dft", "energy_above_hull_meV_per_atom": 64, "magnetic_order": "none"}, "notes_on_the_results": {"notes": ["Its phonons live so long that scattering by electrons, which is left out, may well dominate. So the conductivity may be several times too high, and fall too fast with temperature.", "The conductivity would be 1% lower in the relaxation-time approximation.", "Our own correction for the longest sound waves, which phono3py's mesh samples poorly, gives 14% of the conductivity.", "No value is given without four-phonon scattering, since it came out over three times as high or unphysical, as can happen where a mode has almost no three-phonon decay on the mesh.", "A separate calculation of its harmonic spectrum, by frozen waves, found no imaginary mode at its own wavevectors."]}, "run_times": {"this_property": ["Drawing of randomly displaced supercells: 1 s on 4 vCPUs (Intel Xeon).", "r²SCAN single point, 66 runs: from 11 s (24 atoms, 72 k-points) to 3.2 min (40 atoms, 120 k-points) on 16 vCPUs, summing to 42 min.", "phono3py and FourPhonon, phonon Boltzmann transport with three-phonon scattering and randomly sampled four-phonon processes, after a fit of force constants to given forces (8 atoms, 1,331 three-phonon q-points): 48 s on 16 vCPUs (AMD EPYC).", "Together these used 11 vCPU-hours."]}}